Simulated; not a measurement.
{"formula": "HgGa2S4", "space_group": "I-4", "property": "relaxed structure and ground state", "method": {"name": "OFR2", "program": "VASP 6.6.1", "in_general": "The crystal is relaxed with density functional theory in VASP, a plane-wave PAW code, using OFR2, a meta-GGA functional that takes the density's Laplacian in place of the orbitals' kinetic energy, with spin. DFT starts from a learned potential's guess (PET-MAD or PET-OMat) where that lies near the starting structure, and from the starting structure too where the guess goes far. A few collinear magnetic orders are tried wherever a moment survives, and the relaxation keeps the starting symmetry unless such an order lowers it. All this is at 0 K, for perfectly ordered crystals, without zero-point energy, spin–orbit coupling, a Hubbard U or long-range dispersion forces. VASP gives the energies, forces and stresses, and our own optimiser moves the atoms and the cell, with the stress corrected for the finite cutoff. In our tests 14 of 17 magnets with up to four atoms gave a result, for 4 to 38 core-hours each, and most larger ones hadn't after three hours on 16 CPUs. Its stress missed its energy's slope by enough to move the volumes of elemental H, Mn and Fe by 4 to 5%, and its forces on Zr were noisy by up to 0.08 eV/Å. Two elements that it doesn't take here converged in it to energies that seem too low by over 0.1 eV per atom, and a compound could do the same.", "caveats": ["In our tests this functional took one or more elements, which it isn't run on, to energies that seem too low by over 0.1 eV per atom. A compound could do the same."]}, "structure": {"cell": {"a": 5.535, "c": 10.221}, "sites": [["Hg", "2a", 0, 0, 0], ["Ga", "2b", 0, 0, 0.5], ["Ga", "2c", 0, 0.5, 0.25], ["S", "8g", 0.2266, 0.2322, 0.6385]], "relaxed_in": "OFR2", "starting_structure": "a measured one from the Crystallography Open Database", "before_relaxation": {"space_group": "I-4", "cell": {"a": 5.511, "c": 10.239}, "sites": [["Hg", "2a", 0, 0, 0], ["Ga", "2b", 0, 0, 0.5], ["Ga", "2c", 0, 0.5, 0.25], ["S", "8g", 0.2282, 0.2325, 0.6374]]}}, "values": {"volume_Å3_per_atom": 22.37, "density_g_per_cm3": 4.97, "formation_energy_eV_per_atom": -0.606, "band_gap_eV": 1.75, "least_direct_gap_eV": 1.75, "magnetic_order": "none"}, "measured": ["Measured at an unlisted temperature: a = 5.511 Å and c = 10.239 Å (Schwer and Krämer, Zeitschrift für Kristallographie 190, 103, 1990; COD 8104319). The relaxed volume is 0.7% larger. In the measured cell, the relaxed fractional coordinates put every atom within 0.02 Å of its measured place."], "notes_on_the_results": {"notes": ["Relaxed HgGa₂S₄: space group I-4, 7 atoms in the primitive cell, 22.37 Å³ per atom, 4.97 g/cm³", "Neighbours: Hg has 4 S at 2.55 Å [HgS₄ tetrahedron]. Ga1 has 4 S at 2.29 Å [GaS₄ tetrahedron, angles 103 to 113°]. Ga2 has 4 S at 2.29 Å [GaS₄ tetrahedron, angles 104 to 120°]. S has 2 Ga at 2.29 Å (111° apart) and 1 Hg at 2.55 Å. The shortest Hg–Ga distance is 3.77 Å and Ga–Ga 3.77 Å.", "Formation energy: −0.606 eV per atom, from solid Hg (space group R-3m), α-Ga (space group Cmce) and orthorhombic S₈ (space group Fddd).", "Magnetism: no moments survive from a start with parallel spins.", "Band gap (OFR2): 1.75 eV, direct, at Γ."]}, "run_times": {"this_calculation": ["VASP, OFR2 single point, 2 runs (7 atoms): 1.7 min (32 k-points, spin-polarised, light settings) and 3.0 min (128 k-points) on 4 vCPUs (AMD EPYC).", "The learned potential PET-OMat, finite-difference Hessian to precondition DFT's relaxation (7 atoms): 9 s on 4 vCPUs (Intel Xeon).", "VASP, OFR2 relaxation (7 atoms, 32 k-points, 3 steps): 98 s on 16 vCPUs (AMD EPYC).", "VASP, OFR2 single point with band energies (7 atoms, 4×4×4 k-mesh, bands at 83 k-points): 1.9 min on 16 vCPUs (AMD EPYC).", "Together these used 75 vCPU-minutes."]}}